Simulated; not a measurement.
{"title": "Ligand's removal by a hydrogen atom, on α-cristobalite SiO₂(101) with 4.9 single silanols per nm²: first AlMe₃ monomer binds at O–H and loses Me as CH₄; and in this step an H atom takes the grafted group's Me, as CH₄", "sort": "ligand's removal by a hydrogen atom", "process": "Steps of this sort occur in a plasma's half-cycle of atomic layer deposition. These molecules and this surface are one of many combinations that were calculated for comparison, and need not be a working process.", "equation": "O–AlMe₂* + H → O–AlMe* + CH₄", "notation": "A star marks what is bound to the surface. The atoms before a grafted atom count the surface's hydrogens that its ligands have taken, and it may be bonded to more. Me is methyl.", "surface": "α-cristobalite SiO₂(101) with 4.9 single silanols per nm², carrying the product of O–H* + AlMe₃ → O–AlMe₂* + CH₄. Its Al atom is bonded to one O and one OH of the face's own", "molecules": ["AlMe₃, trimethylaluminium (TMA)", "H, hydrogen atom", "CH₄, methane"], "series": [{"series": "on several surfaces: first AlMe₃ monomer binds at X–H and loses Me as CH₄; and in this step an H atom takes the grafted group's Me, as CH₄", "what_changes": "the surface", "here": "α-cristobalite SiO₂(101) with 4.9 single silanols per nm²"}, {"series": "on α-cristobalite SiO₂(101) with 4.9 single silanols per nm²: first MMe₃ binds at O–H and loses Me as CH₄; and in this step an H atom takes the grafted group's Me, as CH₄", "what_changes": "the central atom M", "here": "Al"}, {"series": "on α-cristobalite SiO₂(101) with 4.9 single silanols per nm²: first AlL₃ binds at O–H and loses L as HL; and in this step an H atom takes the grafted group's L, as HL", "what_changes": "the ligand L", "here": "Me"}, {"series": "on α-cristobalite SiO₂(101) with 4.9 single silanols per nm²: first a precursor of Al binds at O–H and loses Me as CH₄; and in this step an H atom takes the grafted group's Me, as CH₄", "what_changes": "the rest of the precursor", "here": "AlMe₃ monomer"}], "method": {"slab": "The slab was cut from the bulk crystal, with two sheets of tetrahedra. Its lowest layers are held at the bulk's places, and their cut bonds are capped with H. Its top was annealed with the learned potential PET-MAD-S 1.6, and r²SCAN+rVV10 then chose among several forms. The cell has r²SCAN+rVV10's own lattice constants. For this record DFT relaxed all but the 40 held atoms of the slab's 120 (AlSi₃₂C₂H₂₁O₆₄), in a periodic cell of 12.86 by 12.86 Å at 99° (1.63 nm²) that is 25 Å high.", "dft": "Plane-wave PAW DFT in our DFT code, with a cutoff of 540 eV (around which the plane waves fade out), the Γ point alone, Gaussian smearing of 0.01 eV and a dipole correction. Each gas is one molecule in a box, at the same cutoff. Structures were converged on r²SCAN+rVV10's own forces, to 0.03 eV/Å unless a doubt says otherwise, by our optimiser, in which a learned potential only chooses the next point. Each energy is then a single point with a search for lower electronic states, magnetic ones included. The values in HSE06-D3(BJ), rev-vdW-DF2, RPBE and ωB97M-V are such single points on r²SCAN+rVV10's structures, and not those methods' own minima or saddles. RPBE has no dispersion term, so can put a state that dispersion binds, as it does a large adsorbed molecule, far too high.", "search": "Paths were searched with the potential PET-MAD (PET-MAD-S 1.6, learned from r²SCAN without spin), with D3(BJ) added. From 2 choices of reacting atoms it relaxed 198 poses with the bonds half made, tried to climb from 12 of them to saddles, and drove the bonds from 52 other starts, and found 11 paths, repeats included. 2 of the lowest paths were then tried in DFT. The record gives one that runs downhill from the gas if there is one, and otherwise the lowest, preferring those without side reactions. Each saddle has a negative curvature in DFT, and was followed down on both sides. A lower path, or another reaction altogether, may exist. Any barrier between the gas and the path's start wasn't searched for in DFT.", "zero_point_terms": "They are harmonic, from the vibrations of 13 atoms at and around the reacting bonds, with all the others held. Each is for r²SCAN+rVV10's own states, and needn't suit a method whose value is between others.", "warnings": "The optimiser's points go through the program's interface for dynamics, which can warn of a trajectory's energy whenever the search jumps to an unrelated structure. A real change of electronic state at a given structure shows against its single point, and is then listed as a doubt."}, "known_errors": ["This sort of step hasn't been checked against measurements. Where 17 of our saddles' energies from the gas were set against experiments, mostly for small molecules on silicon and metals, r²SCAN+rVV10 was off by 0.38 eV on average (70% of their mean size), and too low in 16. On the same structures the error was 0.30 eV (55%) in rev-vdW-DF2, 0.28 eV (51%) in RPBE.", "In 97 random steps of this kind, searched with one potential, a second search with twice the tries found a path more than 0.1 eV lower, or one with no barrier, in 16, where barriers averaged 0.9 eV. Three slower ones hadn't ended, and neither search can find a mechanism that wasn't among its routes.", "On our structures, mostly of non-metals, VASP's single points repeated 133 of r²SCAN+rVV10's barriers to 0.008 eV on average (1% of their mean size), and 159 reaction energies to 0.012 eV (1%). A finer k-mesh moved such values by under 0.01 eV on average (under 1%), and by 0.17 eV at most.", "Energies are electronic ones, extrapolated to no smearing, with no zero-point, thermal or entropy terms and no spin–orbit coupling. They hold for this slab and coverage, and the slab's size wasn't varied for this case."], "reacting_bonds": {"site_and_mechanism": "at the ligand's C", "bonds_to_form": ["H121–C117"], "bonds_to_break": ["Al112–C117"]}, "outcome": "One saddle was found on the path.", "values": [{"quantity": "barrier", "definition": "The energy of the saddle less that of the path's start. That minimum lies above the reactants apart in ωB97M-V, so there the rise from the gas is larger.", "eV": {"r²SCAN+rVV10": 0.65, "HSE06-D3(BJ)": 0.75, "rev-vdW-DF2": 0.52, "RPBE": 0.61, "ωB97M-V": 0.89}, "agreement": "The slab's 4 methods with dispersion span 0.37 eV, or 57% of r²SCAN+rVV10's value.", "zero_point_term_to_add_eV": {"r²SCAN+rVV10": 0.12}}, {"quantity": "saddle's energy from the gas", "definition": "The energy of the saddle less that of the reactants apart. It's negative where the saddle lies below the gas's level.", "eV": {"r²SCAN+rVV10": 0.56, "HSE06-D3(BJ)": 0.72, "rev-vdW-DF2": 0.41, "RPBE": 0.68, "ωB97M-V": 0.95}, "agreement": "The slab's 4 methods with dispersion agree on the sign, and span 0.54 eV, or 96% of r²SCAN+rVV10's value. RPBE, without dispersion, has the same sign as r²SCAN+rVV10.", "zero_point_term_to_add_eV": {"r²SCAN+rVV10": 0.14}}, {"quantity": "reverse barrier", "definition": "The energy of the saddle less that of the path's end.", "eV": {"r²SCAN+rVV10": 1.73, "HSE06-D3(BJ)": 1.83, "rev-vdW-DF2": 1.72, "RPBE": 1.85, "ωB97M-V": 1.9}, "agreement": "The slab's 4 methods with dispersion span 0.18 eV, or 10% of r²SCAN+rVV10's value.", "zero_point_term_to_add_eV": {"r²SCAN+rVV10": -0.13}}, {"quantity": "largest rise", "definition": "Each method's own largest rise from one state to a later one, between the reactants and the products, among the states that it calculated. In r²SCAN+rVV10 it's from the path's start to the saddle.", "eV": {"r²SCAN+rVV10": 0.65, "HSE06-D3(BJ)": 0.75, "rev-vdW-DF2": 0.52, "RPBE": 0.68, "ωB97M-V": 0.95}, "agreement": "The slab's 4 methods with dispersion span 0.43 eV, or 66% of r²SCAN+rVV10's value.", "zero_point_term_to_add_eV": {"r²SCAN+rVV10": 0.12}}, {"quantity": "adsorption energy", "definition": "The energy of the path's start less that of the reactants apart. It's negative where the gas binds, before it reacts. Only places near the reacting sites were searched.", "eV": {"r²SCAN+rVV10": -0.1, "HSE06-D3(BJ)": -0.02, "rev-vdW-DF2": -0.1, "RPBE": 0.06, "ωB97M-V": 0.05}, "agreement": "The slab's 4 methods with dispersion disagree on the sign, and span 0.15 eV. RPBE, without dispersion, has the opposite sign to r²SCAN+rVV10.", "zero_point_term_to_add_eV": {"r²SCAN+rVV10": 0.02}}, {"quantity": "reaction energy", "definition": "The energy of the products apart less that of the reactants apart. It's negative where the step releases energy. The surface after was relaxed from this path's end, and may not be in its lowest form.", "eV": {"r²SCAN+rVV10": -0.96, "HSE06-D3(BJ)": -0.89, "rev-vdW-DF2": -1.12, "RPBE": -1.25, "ωB97M-V": -0.74}, "agreement": "The slab's 4 methods with dispersion agree on the sign, and span 0.38 eV, or 40% of r²SCAN+rVV10's value. RPBE, without dispersion, has the same sign as r²SCAN+rVV10.", "zero_point_term_to_add_eV": {"r²SCAN+rVV10": 0.23}}, {"quantity": "reaction energy before anything leaves", "definition": "The energy of the path's end less that of the reactants apart.", "eV": {"r²SCAN+rVV10": -1.18, "HSE06-D3(BJ)": -1.11, "rev-vdW-DF2": -1.31, "RPBE": -1.17, "ωB97M-V": -0.95}, "agreement": "The slab's 4 methods with dispersion agree on the sign, and span 0.36 eV, or 31% of r²SCAN+rVV10's value. RPBE, without dispersion, has the same sign as r²SCAN+rVV10.", "zero_point_term_to_add_eV": {"r²SCAN+rVV10": 0.27}}, {"quantity": "desorption energy of what leaves", "definition": "The energy of the products apart less that of the path's end. It includes the surface's relaxation afterwards, and no barrier to it was searched for.", "eV": {"r²SCAN+rVV10": 0.22, "HSE06-D3(BJ)": 0.22, "rev-vdW-DF2": 0.19, "RPBE": -0.08, "ωB97M-V": 0.21}, "agreement": "The slab's 4 methods with dispersion agree on the sign, and span 0.03 eV, or 14% of r²SCAN+rVV10's value. RPBE, without dispersion, has the opposite sign to r²SCAN+rVV10.", "zero_point_term_to_add_eV": {"r²SCAN+rVV10": -0.04}}], "rate_constants": {"about": "log₁₀ of rates in s⁻¹ over one saddle at one site, by harmonic transition-state theory. Each takes its method's energies, and r²SCAN+rVV10's quantum vibrations of the atoms that the zero-point terms cover, with those under 50 cm⁻¹ raised to that. The spread is that of the methods with dispersion. It isn't the whole error, since tunnelling, other paths, anharmonic motion and the other atoms' entropy are left out. None is given where a barrier is too low for the theory, or from a molecule that the method binds by under 3kT. They haven't been checked against measurements, and aren't rates of growth or etching.", "tables": [{"of": "From the gas over the saddle. It's for a free site and an ideal gas at 1 Torr, and holds while adsorbed molecules mostly desorb again. None is given where they would mostly fill the site.", "rates": [{"celsius": 100, "log10_per_second": {"r²SCAN+rVV10": -4.4, "HSE06-D3(BJ)": -6.6, "rev-vdW-DF2": -2.4, "RPBE": -6.0, "ωB97M-V": -9.6}, "spread_in_decades": 7.2}, {"celsius": 200, "log10_per_second": {"r²SCAN+rVV10": -2.5, "HSE06-D3(BJ)": -4.3, "rev-vdW-DF2": -1.0, "RPBE": -3.8, "ωB97M-V": -6.7}, "spread_in_decades": 5.7}, {"celsius": 300, "log10_per_second": {"r²SCAN+rVV10": -1.3, "HSE06-D3(BJ)": -2.8, "rev-vdW-DF2": 0.0, "RPBE": -2.4, "ωB97M-V": -4.7}, "spread_in_decades": 4.7}, {"celsius": 400, "log10_per_second": {"r²SCAN+rVV10": -0.5, "HSE06-D3(BJ)": -1.7, "rev-vdW-DF2": 0.6, "RPBE": -1.4, "ωB97M-V": -3.4}, "spread_in_decades": 4.0}]}, {"of": "Backwards from the path's end over the saddle. The molecule can desorb instead, so this doesn't rank gases by how readily they react.", "rates": [{"celsius": 100, "log10_per_second": {"r²SCAN+rVV10": -10.6, "HSE06-D3(BJ)": -12.0, "rev-vdW-DF2": -10.5, "RPBE": null, "ωB97M-V": -12.9}, "spread_in_decades": 2.4}, {"celsius": 200, "log10_per_second": {"r²SCAN+rVV10": -6.2, "HSE06-D3(BJ)": -7.2, "rev-vdW-DF2": -6.0, "RPBE": null, "ωB97M-V": -7.9}, "spread_in_decades": 1.9}, {"celsius": 300, "log10_per_second": {"r²SCAN+rVV10": -3.2, "HSE06-D3(BJ)": -4.1, "rev-vdW-DF2": null, "RPBE": null, "ωB97M-V": -4.7}}, {"celsius": 400, "log10_per_second": {"r²SCAN+rVV10": -1.1, "HSE06-D3(BJ)": -1.9, "rev-vdW-DF2": null, "RPBE": null, "ωB97M-V": null}}]}]}, "notes": ["In the potential, 8 of the 11 paths that were found reached the product with no saddle."], "states": {"about": "All of these are r²SCAN+rVV10's, unless a key names another method. An atom's number is its place in the cell, and a bonded neighbour is any atom within about 1.3 times the sum of the covalent radii, which at a saddle can be a mere contact. Energies count from the surface before the step, with any arriving gas far away. An imaginary wavenumber is from DFT's curvature along a direction that the optimiser's model gave, so its size is a lower limit. Stiff vibrations are the harmonic ones above 1300 cm⁻¹, of the atoms around the reacting bonds alone. Atoms' moments are Hirshfeld's. A slab's gap and edges are those of the whole thin slab at its k-points, surface states and underside included, so they aren't the material's own. Where a molecule has no bound empty level, its LUMO is a state of its box. The dipole is the whole cell's, and is positive where its positive end is on top.", "in_order": [{"state": "the surface before the step", "is": "a minimum", "lengths_Å": {"Al112–C117": 1.96}, "bonded_neighbours_Å": {"Al112": "O98 1.75, O105 2.00, C113 1.96, C117 1.96", "C117": "H118 1.09, H120 1.10, H119 1.10, Al112 1.96"}, "bader_charges_e": {"Al112": 2.47, "C117": -0.71}, "gap_eV": {"r²SCAN+rVV10": 5.1, "HSE06-D3(BJ)": 5.94}, "band_edges_from_the_vacuum_eV": {"r²SCAN+rVV10": {"highest_filled": -6.66, "lowest_empty": -1.56}, "HSE06-D3(BJ)": {"highest_filled": -7.3, "lowest_empty": -1.36}}, "dipole_e_Å": -0.07}, {"state": "the arriving gas", "is": "an atom of H", "bonded_neighbours_Å": {"H121": "none"}, "bader_charges_e": {"H121": 0.0}, "moments_muB": {"molecule": 1.0, "H121": 1.0}}, {"state": "the path's start", "is": "a minimum", "energy_eV": -0.1, "lengths_Å": {"H121–C117": 2.87, "Al112–C117": 1.97}, "bonded_neighbours_Å": {"Al112": "O98 1.75, O105 1.99, C113 1.96, C117 1.97", "C117": "H118 1.09, H120 1.10, H119 1.10, Al112 1.97", "H121": "none"}, "bader_charges_e": {"Al112": 2.47, "C117": -0.71, "H121": -0.01}, "moments_muB": {"cell": 1.0, "H121": 0.82}, "gap_eV": {"r²SCAN+rVV10": 2.93, "HSE06-D3(BJ)": 4.44}, "dipole_e_Å": -0.06}, {"state": "the saddle", "is": "a saddle", "energy_eV": 0.56, "lengths_Å": {"H121–C117": 1.46, "Al112–C117": 2.22}, "angles_deg": {"Al112–C117–H121": 158}, "imaginary_wavenumber_per_cm": 970, "bonded_neighbours_Å": {"Al112": "O98 1.74, O105 2.00, C113 1.96, C117 2.22", "C117": "H118 1.08, H120 1.08, H119 1.08, Al112 2.22", "H121": "none"}, "bader_charges_e": {"Al112": 2.31, "C117": -0.55, "H121": -0.15}, "moments_muB": {"cell": 1.0, "H121": 0.32, "Al112": 0.23, "C117": 0.13}, "gap_eV": {"r²SCAN+rVV10": 1.63, "HSE06-D3(BJ)": 1.94}, "dipole_e_Å": -0.01}, {"state": "the path's end", "is": "a minimum", "energy_eV": -1.18, "lengths_Å": {"H121–C117": 1.09, "Al112–C117": 5.2}, "bonded_neighbours_Å": {"Al112": "O98 1.75, O105 2.03, C113 1.97", "C117": "H118 1.09, H121 1.09, H120 1.09, H119 1.09", "H121": "C117 1.09"}, "bader_charges_e": {"Al112": 1.73, "C117": -0.01, "H121": 0.01}, "moments_muB": {"cell": 1.0, "Al112": 0.7}, "gap_eV": {"r²SCAN+rVV10": 2.1, "HSE06-D3(BJ)": 2.5}, "dipole_e_Å": -0.08}, {"state": "the surface after the step", "is": "a minimum", "stiff_vibrations_per_cm": [1464, 1467, 2977, 3058, 3087, 3591], "bonded_neighbours_Å": {"Al112": "O98 1.75, O105 2.03, C113 1.97"}, "bader_charges_e": {"Al112": 1.73}, "moments_muB": {"cell": 1.0, "Al112": 0.71}, "gap_eV": {"r²SCAN+rVV10": 2.07, "HSE06-D3(BJ)": 2.49}, "band_edges_from_the_vacuum_eV": {"r²SCAN+rVV10": {"highest_filled": -4.29, "lowest_empty": -2.22}, "HSE06-D3(BJ)": {"highest_filled": -4.61, "lowest_empty": -2.12}}, "dipole_e_Å": -0.12}, {"state": "the leaving gas", "is": "a molecule of CH₄", "lengths_Å": {"H121–C117": 1.09}, "bonded_neighbours_Å": {"C117": "H119 1.09, H118 1.09, H121 1.09, H120 1.09", "H121": "C117 1.09"}, "bader_charges_e": {"C117": 0.02, "H121": -0.01}, "homo_lumo_gap_eV": {"r²SCAN+rVV10": 9.74, "HSE06-D3(BJ)": 10.18}}]}, "structures": {"about": "Positions in Å of the reacting groups and the atoms that hold them, with the vacuum along +z. The slab is periodic in its plane, so two bonded atoms may be printed a cell apart. The minima and saddles are r²SCAN+rVV10's.", "the path's start": "O98 1.64 11.30 13.81; O105 4.63 11.38 14.06; Al112 2.89 11.37 15.03; C113 2.99 13.09 15.96; C117 3.08 9.66 16.00; H118 2.47 9.63 16.90; H119 2.73 8.84 15.36; H120 4.11 9.45 16.31; H121 3.34 6.86 15.47", "the saddle": "O98 1.64 11.30 13.82; O105 4.62 11.36 14.05; Al112 2.88 11.47 15.03; C113 3.10 13.24 15.86; C117 3.24 9.43 15.82; H118 2.49 9.31 16.58; H119 2.97 9.24 14.79; H120 4.24 9.73 16.11; H121 3.71 8.04 15.83", "the path's end": "O98 1.65 11.26 13.82; O105 4.66 11.39 14.08; Al112 2.88 11.32 15.06; C113 2.96 13.07 15.97; C117 3.13 6.14 15.43; H118 2.51 5.49 16.04; H119 2.69 7.14 15.45; H120 4.13 6.16 15.85; H121 3.15 5.76 14.41"}, "run_times": ["search for the lowest product with the learned potential PET-MAD and D3(BJ), 2 runs (121 to 125 atoms): 386 to 402 s each on 16 vCPUs (Intel Xeon).", "first guesses at the step's saddles with the learned potential PET-MAD and D3(BJ) (125 atoms): 370 s on 16 vCPUs (AMD EPYC).", "relaxations with a learned potential, and not DFT (120 atoms): 54 s on one shared H100.", "checks of the proposed structures with the learned potential PET-MAD and D3(BJ) (125 atoms): 38 s on 8 vCPUs (Intel Xeon).", "r²SCAN+rVV10 relaxation in our DFT code, with the learned potential PET-MAD choosing the steps, 9 runs (112 to 121 atoms): 32 to 578 s each on 16 vCPUs (AMD EPYC).", "r²SCAN+rVV10 single point in our DFT code, with a search for lower electronic states, 12 runs (112 to 121 atoms): 43 to 148 s each on 16 vCPUs (AMD EPYC).", "r²SCAN+rVV10 relaxation of a molecule in our DFT code, with the learned potential PET-MAD choosing the steps, 4 runs (1 to 13 atoms): 20 to 27 s each on 8 vCPUs (AMD EPYC, Intel Xeon).", "r²SCAN+rVV10 single point of a molecule in our DFT code, with a search for lower electronic states, 4 runs (1 to 13 atoms): 21 to 34 s each on 8 vCPUs (AMD EPYC, Intel Xeon).", "search for the step's paths with the learned potential PET-MAD and D3(BJ) (121 atoms): 8,319 s on 16 vCPUs (AMD EPYC).", "r²SCAN+rVV10 search for saddles and their ends in our DFT code, with the learned potential PET-MAD choosing the steps (121 atoms): 7,166 s on 16 vCPUs (AMD EPYC).", "rev-vdW-DF2 single point of a molecule in our DFT code, with a search for lower electronic states, 2 runs (1 to 5 atoms): 17 to 18 s each on 8 vCPUs (AMD EPYC).", "RPBE single point of a molecule in our DFT code, with a search for lower electronic states, 2 runs (1 to 5 atoms): 10 s each on 8 vCPUs (AMD EPYC).", "HSE06-D3(BJ) single point of a molecule in our DFT code, with a search for lower electronic states, 2 runs (1 to 5 atoms): 9 to 20 s each on 8 vCPUs (AMD EPYC).", "ωB97M-V single point of a molecule in our DFT code, with a search for lower electronic states, 2 runs (1 to 5 atoms): 31 to 56 s each on 8 vCPUs (AMD EPYC).", "rev-vdW-DF2 single point in our DFT code, with a search for lower electronic states (120 atoms): 40 s on 16 vCPUs (AMD EPYC).", "RPBE single point in our DFT code, with a search for lower electronic states (120 atoms): 26 s on 16 vCPUs (AMD EPYC).", "HSE06-D3(BJ) single point in our DFT code, with a search for lower electronic states (120 atoms): 15 s on one H200.", "ωB97M-V single point in our DFT code, with a search for lower electronic states (120 atoms): 28 s on one H200.", "rev-vdW-DF2 single points on 4 structures in our DFT code, with a search for lower electronic states (121 atoms): 284 s on 16 vCPUs (AMD EPYC).", "RPBE single points on 4 structures in our DFT code, with a search for lower electronic states (121 atoms): 170 s on 16 vCPUs (AMD EPYC).", "HSE06-D3(BJ) single points on 4 structures in our DFT code, with a search for lower electronic states (121 atoms): 49 s on one H200.", "ωB97M-V single points on 4 structures in our DFT code, with a search for lower electronic states (121 atoms): 126 s on one H100.", "r²SCAN+rVV10 force constants by finite differences in our DFT code, 5 runs (116 to 121 atoms): 491 to 1,411 s each on 16 vCPUs (AMD EPYC).", "r²SCAN+rVV10 force constants by finite differences in our DFT code, 2 runs (1 to 5 atoms): 34 to 96 s each on 8 vCPUs (AMD EPYC, Intel Xeon)."]}